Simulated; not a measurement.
{"series": "A molecule breaks one of a surface atom's bonds (the etchant: HF; the proton's relay: HF; the surface: β-Si₃N₄(0001) with 6.0 F and 6.0 NH per nm²; the site: 1; the atom's end groups: F; the atom's bonds to the solid: 3; the kind of bond: one to the solid)", "what_changes": "the bond", "about": "These values are gathered from the members' own records, and the series may have further members that aren't given here. A pair of members is compared in the methods that have both. The methods disagree on it if two put it in opposite orders, each by more than any stated margin, and it's otherwise too close to tell if one is within that margin. Signs are counted likewise. A percentage is null where the mean size is within the margin. Agreement between methods doesn't show that they're right.", "quantities": [{"quantity": "the barrier from the lowest earlier minimum on the surface to the saddle, in eV", "methods_and_checks": ["Plane-wave PAW DFT on slabs in VASP 6.6.1, with no zero-point terms. A learned potential proposed the structures, r²SCAN+rVV10 converged them, and any other method is a single point on those. Where 17 saddles from the same search were set against experiments, mostly for small molecules on silicon and metals, r²SCAN+rVV10's energy from the gas was off by 0.38 eV on average (70% of their mean size), and too low in 16. Against seven measured activation energies of eliminations from silanes, halodisilanes and germanes in the gas, r²SCAN+rVV10 with zero-point terms was off by 0.18 eV on average (8%), and missed our mark on the changes between like reactions (0.28 eV off, or about 100% of their mean size). On those molecules ωB97M-V (7%) and CCSD(T) (5%) met our marks. The highest step of one atom's removal didn't predict the measured activation energies of eight whole etches of Si and SiO₂, and missed our mark. Three of those, all by halogens or their atoms, had a stage for which no path to a stable product was found, and the other five were off by 0.8 eV on average (about 80%). These checks, and any counts of repeated searches, are from calculations in our DFT code, another code. The quickest 26 of 28 steps that were searched afresh in both codes had the same sort of outcome, though in one a search found only a part of the path. Their r²SCAN+rVV10 barriers and other energies differed by a mean 0.018 eV (under 2%), and by at most 0.05 eV but for two reaction energies (0.13 and 0.28 eV), whose searches probably found different products. The other 2 weren't compared. RPBE has no dispersion term, so can put a state that dispersion binds, as it does a large adsorbed molecule, far too high. The methods' agreement is therefore also counted without it. A value “on a cluster” is a hybrid's on the slab, corrected to the named method on a cluster that is cut from it, and so isn't independent of that hybrid's."], "members": [{"member": "to *N (a back bond)", "note": "Its own record lists a doubt. Its saddle is very loose, or another motion's.", "r²SCAN+rVV10": 0.88, "CCSD(T) on a cluster": 1.09, "HSE06-D3(BJ)": 1.0, "rev-vdW-DF2": 0.86, "RPBE": 1.12, "ωB97M-V on a cluster": 0.99}, {"member": "to *NH (a back bond)", "note": "Its own record lists a doubt. The bond may stay as a dative one, so this is an addition across it.", "r²SCAN+rVV10": 0.92, "CCSD(T) on a cluster": 1.29, "HSE06-D3(BJ)": 1.14, "rev-vdW-DF2": 0.92, "RPBE": 1.39, "ωB97M-V on a cluster": 1.15}], "agreement": {"margin": 0.03, "all methods but CCSD(T) on a cluster and RPBE and ωB97M-V on a cluster": {"on_each_member's_sign": {"agree": 2, "disagree": 0}, "on_each_pair's_order": {"agree": 1, "disagree": 0}}, "all methods": {"on_each_member's_sign": {"agree": 2, "disagree": 0}, "on_each_pair's_order": {"agree": 1, "disagree": 0}}, "HSE06-D3(BJ) against r²SCAN+rVV10": {"on_each_member's_sign": {"agree": 2, "disagree": 0}, "on_each_pair's_order": {"agree": 1, "disagree": 0}, "mean_difference": 0.17, "mean_absolute_difference_as_percent_of_the_mean_size": 18.9, "mean_absolute_difference_in_changes_between_members_as_percent_of_their_mean_size": 250.0}, "rev-vdW-DF2 against r²SCAN+rVV10": {"on_each_member's_sign": {"agree": 2, "disagree": 0}, "on_each_pair's_order": {"agree": 1, "disagree": 0}, "mean_difference": -0.01, "mean_absolute_difference_as_percent_of_the_mean_size": 1.1, "mean_absolute_difference_in_changes_between_members_as_percent_of_their_mean_size": 50.0}, "CCSD(T) on a cluster against r²SCAN+rVV10": {"on_each_member's_sign": {"agree": 2, "disagree": 0}, "on_each_pair's_order": {"agree": 1, "disagree": 0}, "mean_difference": 0.29, "mean_absolute_difference_as_percent_of_the_mean_size": 32.2, "mean_absolute_difference_in_changes_between_members_as_percent_of_their_mean_size": 400.0}, "RPBE against r²SCAN+rVV10": {"on_each_member's_sign": {"agree": 2, "disagree": 0}, "on_each_pair's_order": {"agree": 1, "disagree": 0}, "mean_difference": 0.355, "mean_absolute_difference_as_percent_of_the_mean_size": 39.4, "mean_absolute_difference_in_changes_between_members_as_percent_of_their_mean_size": 575.0}, "ωB97M-V on a cluster against r²SCAN+rVV10": {"on_each_member's_sign": {"agree": 2, "disagree": 0}, "on_each_pair's_order": {"agree": 1, "disagree": 0}, "mean_difference": 0.17, "mean_absolute_difference_as_percent_of_the_mean_size": 18.9, "mean_absolute_difference_in_changes_between_members_as_percent_of_their_mean_size": 300.0}}}, {"quantity": "the largest rise on the whole way from the reactants to the products, any desorption included, in eV", "methods_and_checks": ["Plane-wave PAW DFT on slabs in VASP 6.6.1, with no zero-point terms. A learned potential proposed the structures, r²SCAN+rVV10 converged them, and any other method is a single point on those. Where 17 saddles from the same search were set against experiments, mostly for small molecules on silicon and metals, r²SCAN+rVV10's energy from the gas was off by 0.38 eV on average (70% of their mean size), and too low in 16. Against seven measured activation energies of eliminations from silanes, halodisilanes and germanes in the gas, r²SCAN+rVV10 with zero-point terms was off by 0.18 eV on average (8%), and missed our mark on the changes between like reactions (0.28 eV off, or about 100% of their mean size). On those molecules ωB97M-V (7%) and CCSD(T) (5%) met our marks. The highest step of one atom's removal didn't predict the measured activation energies of eight whole etches of Si and SiO₂, and missed our mark. Three of those, all by halogens or their atoms, had a stage for which no path to a stable product was found, and the other five were off by 0.8 eV on average (about 80%). These checks, and any counts of repeated searches, are from calculations in our DFT code, another code. The quickest 26 of 28 steps that were searched afresh in both codes had the same sort of outcome, though in one a search found only a part of the path. Their r²SCAN+rVV10 barriers and other energies differed by a mean 0.018 eV (under 2%), and by at most 0.05 eV but for two reaction energies (0.13 and 0.28 eV), whose searches probably found different products. The other 2 weren't compared. RPBE has no dispersion term, so can put a state that dispersion binds, as it does a large adsorbed molecule, far too high. The methods' agreement is therefore also counted without it. A value “on a cluster” is a hybrid's on the slab, corrected to the named method on a cluster that is cut from it, and so isn't independent of that hybrid's."], "members": [{"member": "to *N (a back bond)", "note": "Its own record lists a doubt. Its saddle is very loose, or another motion's.", "r²SCAN+rVV10": 0.88, "CCSD(T) on a cluster": 1.09, "HSE06-D3(BJ)": 1.0, "rev-vdW-DF2": 0.89, "RPBE": 1.12, "ωB97M-V on a cluster": 0.99}, {"member": "to *NH (a back bond)", "note": "Its own record lists a doubt. The bond may stay as a dative one, so this is an addition across it.", "r²SCAN+rVV10": 0.92, "CCSD(T) on a cluster": 1.29, "HSE06-D3(BJ)": 1.14, "rev-vdW-DF2": 0.92, "RPBE": 1.39, "ωB97M-V on a cluster": 1.15}], "agreement": {"margin": 0.03, "all methods but CCSD(T) on a cluster and RPBE and ωB97M-V on a cluster": {"on_each_member's_sign": {"agree": 2, "disagree": 0}, "on_each_pair's_order": {"agree": 0, "disagree": 0, "too_close_to_tell": 1}}, "all methods": {"on_each_member's_sign": {"agree": 2, "disagree": 0}, "on_each_pair's_order": {"agree": 0, "disagree": 0, "too_close_to_tell": 1}}, "HSE06-D3(BJ) against r²SCAN+rVV10": {"on_each_member's_sign": {"agree": 2, "disagree": 0}, "on_each_pair's_order": {"agree": 1, "disagree": 0}, "mean_difference": 0.17, "mean_absolute_difference_as_percent_of_the_mean_size": 18.9, "mean_absolute_difference_in_changes_between_members_as_percent_of_their_mean_size": 250.0}, "rev-vdW-DF2 against r²SCAN+rVV10": {"on_each_member's_sign": {"agree": 2, "disagree": 0}, "on_each_pair's_order": {"agree": 0, "disagree": 0, "too_close_to_tell": 1}, "mean_difference": 0.005, "mean_absolute_difference_as_percent_of_the_mean_size": 0.6, "mean_absolute_difference_in_changes_between_members_as_percent_of_their_mean_size": 25.0}, "CCSD(T) on a cluster against r²SCAN+rVV10": {"on_each_member's_sign": {"agree": 2, "disagree": 0}, "on_each_pair's_order": {"agree": 1, "disagree": 0}, "mean_difference": 0.29, "mean_absolute_difference_as_percent_of_the_mean_size": 32.2, "mean_absolute_difference_in_changes_between_members_as_percent_of_their_mean_size": 400.0}, "RPBE against r²SCAN+rVV10": {"on_each_member's_sign": {"agree": 2, "disagree": 0}, "on_each_pair's_order": {"agree": 1, "disagree": 0}, "mean_difference": 0.355, "mean_absolute_difference_as_percent_of_the_mean_size": 39.4, "mean_absolute_difference_in_changes_between_members_as_percent_of_their_mean_size": 575.0}, "ωB97M-V on a cluster against r²SCAN+rVV10": {"on_each_member's_sign": {"agree": 2, "disagree": 0}, "on_each_pair's_order": {"agree": 1, "disagree": 0}, "mean_difference": 0.17, "mean_absolute_difference_as_percent_of_the_mean_size": 18.9, "mean_absolute_difference_in_changes_between_members_as_percent_of_their_mean_size": 300.0}}}, {"quantity": "the saddle's energy from the gas, in eV", "methods_and_checks": ["Plane-wave PAW DFT on slabs in VASP 6.6.1, with no zero-point terms. A learned potential proposed the structures, r²SCAN+rVV10 converged them, and any other method is a single point on those. Where 17 saddles from the same search were set against experiments, mostly for small molecules on silicon and metals, r²SCAN+rVV10's energy from the gas was off by 0.38 eV on average (70% of their mean size), and too low in 16. Against seven measured activation energies of eliminations from silanes, halodisilanes and germanes in the gas, r²SCAN+rVV10 with zero-point terms was off by 0.18 eV on average (8%), and missed our mark on the changes between like reactions (0.28 eV off, or about 100% of their mean size). On those molecules ωB97M-V (7%) and CCSD(T) (5%) met our marks. The highest step of one atom's removal didn't predict the measured activation energies of eight whole etches of Si and SiO₂, and missed our mark. Three of those, all by halogens or their atoms, had a stage for which no path to a stable product was found, and the other five were off by 0.8 eV on average (about 80%). These checks, and any counts of repeated searches, are from calculations in our DFT code, another code. The quickest 26 of 28 steps that were searched afresh in both codes had the same sort of outcome, though in one a search found only a part of the path. Their r²SCAN+rVV10 barriers and other energies differed by a mean 0.018 eV (under 2%), and by at most 0.05 eV but for two reaction energies (0.13 and 0.28 eV), whose searches probably found different products. The other 2 weren't compared. RPBE has no dispersion term, so can put a state that dispersion binds, as it does a large adsorbed molecule, far too high. The methods' agreement is therefore also counted without it. A value “on a cluster” is a hybrid's on the slab, corrected to the named method on a cluster that is cut from it, and so isn't independent of that hybrid's."], "members": [{"member": "to *N (a back bond)", "note": "Its own record lists a doubt. Its saddle is very loose, or another motion's.", "r²SCAN+rVV10": 0.1, "CCSD(T) on a cluster": 0.55, "HSE06-D3(BJ)": 0.38, "rev-vdW-DF2": 0.2, "RPBE": 0.94, "ωB97M-V on a cluster": 0.38}, {"member": "to *NH (a back bond)", "note": "Its own record lists a doubt. The bond may stay as a dative one, so this is an addition across it.", "r²SCAN+rVV10": 0.14, "CCSD(T) on a cluster": 0.68, "HSE06-D3(BJ)": 0.49, "rev-vdW-DF2": 0.27, "RPBE": 1.18, "ωB97M-V on a cluster": 0.49}], "agreement": {"margin": 0.03, "all methods but CCSD(T) on a cluster and RPBE and ωB97M-V on a cluster": {"on_each_member's_sign": {"agree": 2, "disagree": 0}, "on_each_pair's_order": {"agree": 1, "disagree": 0}}, "all methods": {"on_each_member's_sign": {"agree": 2, "disagree": 0}, "on_each_pair's_order": {"agree": 1, "disagree": 0}}, "HSE06-D3(BJ) against r²SCAN+rVV10": {"on_each_member's_sign": {"agree": 2, "disagree": 0}, "on_each_pair's_order": {"agree": 1, "disagree": 0}, "mean_difference": 0.315, "mean_absolute_difference_as_percent_of_the_mean_size": 262.5, "mean_absolute_difference_in_changes_between_members_as_percent_of_their_mean_size": 175.0}, "rev-vdW-DF2 against r²SCAN+rVV10": {"on_each_member's_sign": {"agree": 2, "disagree": 0}, "on_each_pair's_order": {"agree": 1, "disagree": 0}, "mean_difference": 0.115, "mean_absolute_difference_as_percent_of_the_mean_size": 95.8, "mean_absolute_difference_in_changes_between_members_as_percent_of_their_mean_size": 75.0}, "CCSD(T) on a cluster against r²SCAN+rVV10": {"on_each_member's_sign": {"agree": 2, "disagree": 0}, "on_each_pair's_order": {"agree": 1, "disagree": 0}, "mean_difference": 0.495, "mean_absolute_difference_as_percent_of_the_mean_size": 412.5, "mean_absolute_difference_in_changes_between_members_as_percent_of_their_mean_size": 225.0}, "RPBE against r²SCAN+rVV10": {"on_each_member's_sign": {"agree": 2, "disagree": 0}, "on_each_pair's_order": {"agree": 1, "disagree": 0}, "mean_difference": 0.94, "mean_absolute_difference_as_percent_of_the_mean_size": 783.3, "mean_absolute_difference_in_changes_between_members_as_percent_of_their_mean_size": 500.0}, "ωB97M-V on a cluster against r²SCAN+rVV10": {"on_each_member's_sign": {"agree": 2, "disagree": 0}, "on_each_pair's_order": {"agree": 1, "disagree": 0}, "mean_difference": 0.315, "mean_absolute_difference_as_percent_of_the_mean_size": 262.5, "mean_absolute_difference_in_changes_between_members_as_percent_of_their_mean_size": 175.0}}}, {"quantity": "the adsorption energy, in eV", "methods_and_checks": ["Plane-wave PAW DFT on slabs in VASP 6.6.1, with no zero-point terms. A learned potential proposed the structures, r²SCAN+rVV10 converged them, and any other method is a single point on those. Where 17 saddles from the same search were set against experiments, mostly for small molecules on silicon and metals, r²SCAN+rVV10's energy from the gas was off by 0.38 eV on average (70% of their mean size), and too low in 16. Against seven measured activation energies of eliminations from silanes, halodisilanes and germanes in the gas, r²SCAN+rVV10 with zero-point terms was off by 0.18 eV on average (8%), and missed our mark on the changes between like reactions (0.28 eV off, or about 100% of their mean size). On those molecules ωB97M-V (7%) and CCSD(T) (5%) met our marks. The highest step of one atom's removal didn't predict the measured activation energies of eight whole etches of Si and SiO₂, and missed our mark. Three of those, all by halogens or their atoms, had a stage for which no path to a stable product was found, and the other five were off by 0.8 eV on average (about 80%). These checks, and any counts of repeated searches, are from calculations in our DFT code, another code. The quickest 26 of 28 steps that were searched afresh in both codes had the same sort of outcome, though in one a search found only a part of the path. Their r²SCAN+rVV10 barriers and other energies differed by a mean 0.018 eV (under 2%), and by at most 0.05 eV but for two reaction energies (0.13 and 0.28 eV), whose searches probably found different products. The other 2 weren't compared. RPBE has no dispersion term, so can put a state that dispersion binds, as it does a large adsorbed molecule, far too high. The methods' agreement is therefore also counted without it. A value “on a cluster” is a hybrid's on the slab, corrected to the named method on a cluster that is cut from it, and so isn't independent of that hybrid's."], "members": [{"member": "to *N (a back bond)", "note": "Its own record lists a doubt.", "r²SCAN+rVV10": -0.79, "CCSD(T) on a cluster": -0.54, "HSE06-D3(BJ)": -0.63, "rev-vdW-DF2": -0.66, "RPBE": -0.18, "ωB97M-V on a cluster": -0.61}, {"member": "to *NH (a back bond)", "note": "Its own record lists a doubt. The bond may stay as a dative one, so this is an addition across it.", "r²SCAN+rVV10": -0.77, "CCSD(T) on a cluster": -0.62, "HSE06-D3(BJ)": -0.65, "rev-vdW-DF2": -0.65, "RPBE": -0.21, "ωB97M-V on a cluster": -0.65}], "agreement": {"margin": 0.03, "all methods but CCSD(T) on a cluster and RPBE and ωB97M-V on a cluster": {"on_each_member's_sign": {"agree": 2, "disagree": 0}, "on_each_pair's_order": {"agree": 0, "disagree": 0, "too_close_to_tell": 1}}, "all methods": {"on_each_member's_sign": {"agree": 2, "disagree": 0}, "on_each_pair's_order": {"agree": 0, "disagree": 0, "too_close_to_tell": 1}}, "HSE06-D3(BJ) against r²SCAN+rVV10": {"on_each_member's_sign": {"agree": 2, "disagree": 0}, "on_each_pair's_order": {"agree": 0, "disagree": 0, "too_close_to_tell": 1}, "mean_difference": 0.14, "mean_absolute_difference_as_percent_of_the_mean_size": 17.9, "mean_absolute_difference_in_changes_between_members_as_percent_of_their_mean_size": null}, "rev-vdW-DF2 against r²SCAN+rVV10": {"on_each_member's_sign": {"agree": 2, "disagree": 0}, "on_each_pair's_order": {"agree": 0, "disagree": 0, "too_close_to_tell": 1}, "mean_difference": 0.125, "mean_absolute_difference_as_percent_of_the_mean_size": 16.0, "mean_absolute_difference_in_changes_between_members_as_percent_of_their_mean_size": null}, "CCSD(T) on a cluster against r²SCAN+rVV10": {"on_each_member's_sign": {"agree": 2, "disagree": 0}, "on_each_pair's_order": {"agree": 0, "disagree": 0, "too_close_to_tell": 1}, "mean_difference": 0.2, "mean_absolute_difference_as_percent_of_the_mean_size": 25.6, "mean_absolute_difference_in_changes_between_members_as_percent_of_their_mean_size": null}, "RPBE against r²SCAN+rVV10": {"on_each_member's_sign": {"agree": 2, "disagree": 0}, "on_each_pair's_order": {"agree": 0, "disagree": 0, "too_close_to_tell": 1}, "mean_difference": 0.585, "mean_absolute_difference_as_percent_of_the_mean_size": 75.0, "mean_absolute_difference_in_changes_between_members_as_percent_of_their_mean_size": null}, "ωB97M-V on a cluster against r²SCAN+rVV10": {"on_each_member's_sign": {"agree": 2, "disagree": 0}, "on_each_pair's_order": {"agree": 0, "disagree": 0, "too_close_to_tell": 1}, "mean_difference": 0.15, "mean_absolute_difference_as_percent_of_the_mean_size": 19.2, "mean_absolute_difference_in_changes_between_members_as_percent_of_their_mean_size": null}}}, {"quantity": "the reaction energy, in eV", "methods_and_checks": ["Plane-wave PAW DFT on slabs in VASP 6.6.1, with no zero-point terms. A learned potential proposed the structures, r²SCAN+rVV10 converged them, and any other method is a single point on those. Where 17 saddles from the same search were set against experiments, mostly for small molecules on silicon and metals, r²SCAN+rVV10's energy from the gas was off by 0.38 eV on average (70% of their mean size), and too low in 16. Against seven measured activation energies of eliminations from silanes, halodisilanes and germanes in the gas, r²SCAN+rVV10 with zero-point terms was off by 0.18 eV on average (8%), and missed our mark on the changes between like reactions (0.28 eV off, or about 100% of their mean size). On those molecules ωB97M-V (7%) and CCSD(T) (5%) met our marks. The highest step of one atom's removal didn't predict the measured activation energies of eight whole etches of Si and SiO₂, and missed our mark. Three of those, all by halogens or their atoms, had a stage for which no path to a stable product was found, and the other five were off by 0.8 eV on average (about 80%). These checks, and any counts of repeated searches, are from calculations in our DFT code, another code. The quickest 26 of 28 steps that were searched afresh in both codes had the same sort of outcome, though in one a search found only a part of the path. Their r²SCAN+rVV10 barriers and other energies differed by a mean 0.018 eV (under 2%), and by at most 0.05 eV but for two reaction energies (0.13 and 0.28 eV), whose searches probably found different products. The other 2 weren't compared. RPBE has no dispersion term, so can put a state that dispersion binds, as it does a large adsorbed molecule, far too high. The methods' agreement is therefore also counted without it. A value “on a cluster” is a hybrid's on the slab, corrected to the named method on a cluster that is cut from it, and so isn't independent of that hybrid's."], "members": [{"member": "to *N (a back bond)", "note": "Its own record lists a doubt. It's to the lowest product found, which is at another bond or site than the path. The path's own is +0.01 eV in r²SCAN+rVV10. ", "r²SCAN+rVV10": -0.34, "HSE06-D3(BJ)": -0.14, "rev-vdW-DF2": -0.18, "RPBE": 0.08}, {"member": "to *NH (a back bond)", "note": "Its own record lists a doubt. The bond may stay as a dative one, so this is an addition across it.", "r²SCAN+rVV10": 0.14, "CCSD(T) on a cluster": 0.34, "HSE06-D3(BJ)": 0.32, "rev-vdW-DF2": 0.23, "RPBE": 0.78, "ωB97M-V on a cluster": 0.28}], "agreement": {"margin": 0.03, "all methods but RPBE and CCSD(T) on a cluster and ωB97M-V on a cluster": {"on_each_member's_sign": {"agree": 2, "disagree": 0}, "on_each_pair's_order": {"agree": 1, "disagree": 0}}, "all methods": {"on_each_member's_sign": {"agree": 1, "disagree": 1}, "on_each_pair's_order": {"agree": 1, "disagree": 0}}, "HSE06-D3(BJ) against r²SCAN+rVV10": {"on_each_member's_sign": {"agree": 2, "disagree": 0}, "on_each_pair's_order": {"agree": 1, "disagree": 0}, "mean_difference": 0.19, "mean_absolute_difference_as_percent_of_the_mean_size": 79.2, "mean_absolute_difference_in_changes_between_members_as_percent_of_their_mean_size": 4.2}, "rev-vdW-DF2 against r²SCAN+rVV10": {"on_each_member's_sign": {"agree": 2, "disagree": 0}, "on_each_pair's_order": {"agree": 1, "disagree": 0}, "mean_difference": 0.125, "mean_absolute_difference_as_percent_of_the_mean_size": 52.1, "mean_absolute_difference_in_changes_between_members_as_percent_of_their_mean_size": 14.6}, "RPBE against r²SCAN+rVV10": {"on_each_member's_sign": {"agree": 1, "disagree": 1}, "on_each_pair's_order": {"agree": 1, "disagree": 0}, "mean_difference": 0.53, "mean_absolute_difference_as_percent_of_the_mean_size": 220.8, "mean_absolute_difference_in_changes_between_members_as_percent_of_their_mean_size": 45.8}}}]}